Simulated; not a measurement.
{"material": "amorphous SiO₂/largely crystalline HfO₂ with an oxide layer of 50% Li and 50% Nb", "family": "dipole layers between amorphous silica and largely crystalline hafnia", "design": {"dopant": "Li", "codopant": "Nb", "share": 50}, "added_cations_1e14_per_cm2": {"Li": 3.63, "Nb": 3.63}, "method": "Learned potentials made this structure. NEP89 quenched the two films, and PET-MAD relaxed them, and then, with every mass set to 25 u, melted the middle of the stack at 5000 K, held it at 3200 K for 4.5 ps, cooled it to 1400 K in 9 ps and then to 100 K, and relaxed it. r²SCAN at 500 eV (PAW, Γ point, dipole correction) then relaxed it for up to 12 steps, towards 0.12 eV/Å. Atoms tagged 0 stayed where the potentials put them, and those tagged 2 moved as one body. The undoped stacks' and crystalline oxides' values were calculated beforehand in the DFT code, with the same PAW files. A threshold shift is the vacuum step of a blank, which is the same stack with a layer of HfO₂, less this stack's.", "check_against_measurements": "This method missed its check: for six elements, differences between mean shifts were 0.32 V off, where 0.25 was allowed and predicting no change gives 0.44. That supports a large change's direction, and not its size. The other quantities are unchecked. No measured shift was compared for Li. No measured shift was compared for Nb.", "limits": "There is no silicon channel, gate metal or fixed charge, and the layer was put at the interface by hand. The potentials have no explicit long-range electrostatics. PET-MAD's energies favour large dipoles more than r²SCAN's do, so it probably exaggerates differences between layers. The slab's free faces can set its gap. The melt's height is fixed by an assumed volume for each oxide, which the added thickness mostly repeats.", "note": "This is one small glass. Its step scatters from glass to glass by 0.6 to 1.2 V, depending on the layer, so only the mean of many is a prediction. A state's shares are as the DFT code divides it among the atoms, and another division would give other shares.", "zero_of_the_shifts": "The blank only adds HfO₂ to HfO₂, which should shift nothing, yet its vacuum step lies 0.26 ± 0.05 V from that of the stack with no layer, for an unknown cause. So the zero of these shifts is unsure by about that much, and those from the blank were mostly more negative than the measured ones.", "threshold_shift_of_all_cells_V": {"mean": -0.575, "standard_error": 0.079, "cells": 125, "mean_from_the_stack_with_no_layer": -0.315}, "r2SCAN": {"vacuum_step_hafnia_less_silica_eV": -0.26, "slab_gap_eV": 2.946, "highest_filled_state_shares": {"Si": 0.0, "O": 0.95, "Hf": 0.05, "Nb": 0.0, "Li": 0.0}, "lowest_empty_state_shares": {"Si": 0.0, "O": 0.31, "Hf": 0.06, "Nb": 0.63, "Li": 0.0}, "threshold_shift_V": -1.657, "largest_force_left_eV_per_angstrom": 0.098, "dopants": {"Li": {"effective_coordination_number": 3.38, "oxygen_bond_angstrom": 1.928, "share_of_its_oxygens_on_Si": 0.54, "share_of_its_oxygens_on_Hf": 0.46}, "Nb": {"effective_coordination_number": 4.91, "oxygen_bond_angstrom": 1.935, "share_of_its_oxygens_on_Si": 0.11, "share_of_its_oxygens_on_Hf": 0.72}}, "Si_O_Si_bridges": 46, "oxygens_on_one_Si": 5, "O_O_bonds": 0}, "structure_from_the_learned_potentials": {"cell_angstrom": [10.5, 10.5, 28.0], "elements": "Si Si O O Si O Si O O O O O Si O O O Si O O O O Si O O Si O O O O O Si O O O O O O Si O O Si O O O Si O O O O O O Si O Si O O O Si O Si Si O Si Si Si Si Si O Si O Si O O O O Hf O Hf O O Hf O O Hf Hf Hf O Hf Hf O Hf O O O O O O O O Hf Hf O O O Hf Hf O Hf O O O O O Hf O O Hf Hf O O O Hf O O O O O Hf O O O Hf Hf O O O O Hf Hf Hf O O O O O Nb O O Nb O Nb O O Li O Nb Li Li O O O Li O O", "tags": "11101100101010010100111100111001100011101110011100100000011110100000011022212222111112112111122221212221221222112112221111211121112221221121212111111111111111111111", "positions_angstrom": [[8.648, 7.572, 11.169], [0.018, 3.17, 11.459], [9.356, 7.762, 9.708], [8.092, 8.083, 7.472], [0.134, 2.508, 8.752], [7.946, 6.085, 11.078], [3.524, 4.917, 7.498], [3.116, 3.634, 6.554], [2.573, 0.378, 10.008], [4.098, 6.416, 5.006], [4.015, 3.558, 11.422], [0.769, 2.7, 5.577], [0.74, 8.661, 12.488], [2.774, 8.664, 5.976], [2.64, 6.227, 7.139], [7.543, 1.603, 9.585], [5.498, 5.743, 5.638], [0.305, 4.406, 12.421], [1.29, 6.825, 5.05], [4.812, 10.078, 5.57], [5.376, 9.635, 9.695], [4.26, 4.722, 10.347], [5.697, 6.69, 15.285], [4.62, 0.952, 11.065], [6.309, 0.128, 5.764], [5.06, 5.32, 7.145], [4.78, 8.207, 11.84], [3.7, 6.12, 10.9], [3.399, 4.465, 9.017], [6.863, 2.955, 7.208], [2.055, 2.389, 6.533], [5.02, 1.703, 8.749], [2.074, 7.809, 12.136], [10.346, 6.828, 7.391], [1.585, 2.335, 8.091], [8.13, 5.674, 8.486], [0.607, 9.902, 11.483], [7.645, 1.821, 11.245], [6.455, 2.822, 11.675], [6.619, 6.899, 5.582], [1.149, 0.676, 10.639], [10.481, 1.057, 9.509], [6.198, 7.29, 9.556], [3.594, 10.123, 8.005], [2.75, 7.057, 5.745], [0.067, 3.652, 9.896], [5.858, 4.768, 9.916], [7.39, 0.552, 12.303], [6.418, 1.572, 5.005], [9.166, 7.465, 5.15], [9.04, 2.496, 11.67], [3.431, 10.082, 6.399], [10.021, 4.987, 5.64], [7.791, 7.989, 5.865], [2.642, 0.963, 6.035], [6.151, 4.342, 5.031], [6.517, 0.387, 7.349], [3.568, 7.14, 12.15], [9.812, 7.79, 12.27], [4.173, 0.403, 9.48], [4.919, 2.275, 11.864], [9.66, 3.036, 7.56], [7.014, 5.855, 9.734], [9.029, 7.041, 8.312], [10.364, 6.546, 5.78], [6.956, 3.012, 5.574], [6.589, 1.735, 8.235], [8.534, 3.008, 5.178], [9.867, 3.431, 5.985], [1.132, 1.98, 11.639], [5.88, 8.474, 10.696], [7.341, 9.453, 5.312], [5.984, 7.442, 22.989], [8.376, 9.191, 20.982], [3.176, 0.441, 22.936], [3.436, 2.146, 18.794], [5.655, 2.192, 21.178], [9.793, 0.438, 21.467], [5.983, 0.442, 22.989], [3.127, 9.193, 20.979], [1.135, 10.046, 15.76], [0.191, 1.057, 16.624], [2.085, 6.09, 15.557], [0.892, 4.88, 14.255], [8.512, 5.843, 18.78], [7.128, 9.191, 22.566], [2.359, 0.74, 14.836], [7.762, 2.81, 19.078], [4.542, 7.442, 21.462], [4.136, 5.83, 17.13], [0.34, 1.903, 18.41], [2.176, 8.881, 17.016], [8.858, 2.462, 17.437], [5.655, 5.691, 21.177], [3.126, 2.193, 20.98], [0.734, 0.438, 22.992], [3.126, 5.695, 20.98], [7.385, 8.599, 11.364], [8.424, 3.943, 22.941], [6.422, 8.207, 16.245], [1.879, 5.689, 22.567], [5.983, 3.943, 22.991], [0.404, 9.19, 21.179], [7.441, 9.96, 17.287], [7.129, 5.691, 22.567], [1.879, 2.189, 22.567], [10.157, 6.326, 14.869], [7.128, 2.191, 22.567], [0.734, 3.94, 22.995], [3.174, 3.941, 22.935], [9.602, 7.497, 19.379], [4.066, 7.502, 19.334], [8.376, 2.193, 20.983], [3.294, 9.296, 18.692], [0.191, 3.338, 15.24], [3.176, 7.442, 22.938], [9.792, 7.439, 21.467], [4.543, 3.943, 21.463], [9.598, 3.803, 19.395], [7.521, 7.422, 17.788], [7.018, 4.528, 18.763], [3.269, 5.689, 18.867], [0.404, 5.69, 21.18], [9.635, 5.621, 17.223], [4.947, 9.278, 17.347], [1.931, 0.622, 18.75], [0.403, 2.19, 21.182], [3.553, 2.298, 14.908], [4.254, 3.91, 19.366], [8.118, 3.746, 14.902], [0.736, 7.439, 22.992], [1.88, 9.188, 22.566], [9.792, 3.939, 21.468], [7.837, 8.744, 14.66], [8.425, 7.442, 22.942], [8.425, 0.44, 22.94], [4.397, 0.369, 19.342], [8.897, 9.147, 18.447], [4.543, 0.443, 21.464], [0.622, 6.895, 16.761], [5.654, 9.192, 21.176], [9.592, 0.428, 19.287], [8.376, 5.694, 20.982], [6.936, 1.475, 15.518], [1.847, 3.21, 18.26], [5.814, 0.556, 16.948], [4.825, 1.979, 13.456], [10.079, 8.724, 16.878], [9.112, 2.386, 15.552], [5.733, 9.95, 15.1], [4.093, 5.55, 15.295], [0.631, 9.005, 14.066], [9.101, 0.773, 14.455], [9.482, 7.921, 14.285], [2.704, 3.973, 14.374], [7.377, 10.496, 14.156], [6.363, 9.036, 8.219], [6.398, 3.172, 14.512], [4.952, 3.909, 15.392], [6.331, 1.686, 18.302], [3.791, 6.37, 13.511], [8.669, 5.41, 15.583], [4.127, 1.623, 16.822], [1.534, 6.356, 18.402]]}, "structure_after_r2SCAN": {"cell_angstrom": [10.5, 10.5, 28.0], "elements": "Si Si O O Si O Si O O O O O Si O O O Si O O O O Si O O Si O O O O O Si O O O O O O Si O O Si O O O Si O O O O O O Si O Si O O O Si O Si Si O Si Si Si Si Si O Si O Si O O O O Hf O Hf O O Hf O O Hf Hf Hf O Hf Hf O Hf O O O O O O O O Hf Hf O O O Hf Hf O Hf O O O O O Hf O O Hf Hf O O O Hf O O O O O Hf O O O Hf Hf O O O O Hf Hf Hf O O O O O Nb O O Nb O Nb O O Li O Nb Li Li O O O Li O O", "tags": "11101100101010010100111100111001100011101110011100100000011110100000011022212222111112112111122221212221221222112112221111211121112221221121212111111111111111111111", "positions_angstrom": [[8.635, 7.602, 11.162], [0.036, 3.229, 11.429], [9.345, 7.78, 9.7], [8.092, 8.083, 7.472], [0.138, 2.527, 8.747], [7.935, 6.114, 11.078], [3.524, 4.917, 7.498], [3.116, 3.634, 6.554], [2.57, 0.391, 9.996], [4.098, 6.416, 5.006], [4.028, 3.604, 11.417], [0.769, 2.7, 5.577], [0.73, 8.707, 12.464], [2.774, 8.664, 5.976], [2.64, 6.227, 7.139], [7.562, 1.621, 9.558], [5.498, 5.743, 5.638], [0.336, 4.473, 12.369], [1.29, 6.825, 5.05], [4.812, 10.078, 5.57], [5.39, 9.671, 9.678], [4.251, 4.756, 10.328], [5.626, 6.846, 15.213], [4.612, 0.991, 11.042], [6.309, 0.128, 5.764], [5.06, 5.32, 7.145], [4.744, 8.241, 11.797], [3.673, 6.166, 10.827], [3.393, 4.453, 9.006], [6.863, 2.955, 7.208], [2.055, 2.389, 6.533], [5.016, 1.718, 8.726], [2.037, 7.837, 12.07], [10.346, 6.828, 7.391], [1.585, 2.335, 8.091], [8.13, 5.674, 8.486], [0.594, 9.952, 11.471], [7.67, 1.863, 11.211], [6.471, 2.861, 11.62], [6.619, 6.899, 5.582], [1.149, 0.712, 10.628], [10.476, 1.082, 9.503], [6.209, 7.326, 9.533], [3.594, 10.123, 8.005], [2.75, 7.057, 5.745], [0.086, 3.692, 9.862], [5.846, 4.808, 9.902], [7.418, 0.587, 12.233], [6.418, 1.572, 5.005], [9.166, 7.465, 5.15], [9.053, 2.565, 11.63], [3.431, 10.082, 6.399], [10.021, 4.987, 5.64], [7.791, 7.989, 5.865], [2.642, 0.963, 6.035], [6.151, 4.342, 5.031], [6.517, 0.387, 7.349], [3.53, 7.176, 12.084], [9.795, 7.848, 12.256], [4.172, 0.424, 9.469], [4.937, 2.316, 11.829], [9.66, 3.036, 7.56], [7.01, 5.882, 9.73], [9.029, 7.041, 8.312], [10.364, 6.546, 5.78], [6.956, 3.012, 5.574], [6.589, 1.735, 8.235], [8.534, 3.008, 5.178], [9.867, 3.431, 5.985], [1.142, 2.031, 11.606], [5.868, 8.502, 10.68], [7.341, 9.453, 5.312], [5.956, 7.594, 22.914], [8.348, 9.343, 20.907], [3.148, 0.593, 22.862], [3.414, 2.298, 18.721], [5.627, 2.344, 21.103], [9.765, 0.59, 21.392], [5.955, 0.594, 22.914], [3.099, 9.345, 20.905], [1.119, 10.176, 15.701], [0.189, 1.202, 16.548], [2.08, 6.203, 15.502], [0.914, 4.989, 14.202], [8.477, 6.002, 18.698], [7.1, 9.343, 22.492], [2.368, 0.851, 14.796], [7.753, 2.953, 18.998], [4.514, 7.594, 21.388], [4.126, 5.859, 17.073], [0.326, 2.068, 18.331], [2.162, 9.026, 16.956], [8.836, 2.606, 17.345], [5.627, 5.843, 21.102], [3.098, 2.345, 20.905], [0.706, 0.59, 22.918], [3.098, 5.847, 20.905], [7.365, 8.62, 11.362], [8.396, 4.095, 22.866], [6.38, 8.328, 16.188], [1.852, 5.841, 22.492], [5.956, 4.095, 22.916], [0.376, 9.342, 21.104], [7.436, 10.093, 17.207], [7.101, 5.843, 22.493], [1.851, 2.342, 22.492], [10.158, 6.421, 14.786], [7.1, 2.343, 22.493], [0.706, 4.092, 22.92], [3.147, 4.094, 22.86], [9.587, 7.644, 19.302], [4.041, 7.638, 19.247], [8.348, 2.345, 20.908], [3.275, 9.44, 18.632], [0.173, 3.478, 15.195], [3.148, 7.594, 22.864], [9.764, 7.591, 21.393], [4.515, 4.095, 21.388], [9.596, 3.935, 19.311], [7.479, 7.572, 17.736], [7.01, 4.661, 18.679], [3.238, 5.823, 18.802], [0.376, 5.842, 21.106], [9.587, 5.767, 17.139], [4.927, 9.424, 17.284], [1.9, 0.781, 18.693], [0.375, 2.342, 21.107], [3.59, 2.382, 14.863], [4.234, 4.05, 19.302], [8.124, 3.827, 14.758], [0.708, 7.592, 22.917], [1.853, 9.34, 22.491], [9.764, 4.091, 21.393], [7.816, 8.837, 14.629], [8.397, 7.594, 22.867], [8.397, 0.592, 22.865], [4.372, 0.514, 19.268], [8.893, 9.294, 18.375], [4.515, 0.595, 21.389], [0.601, 7.018, 16.682], [5.626, 9.344, 21.102], [9.566, 0.577, 19.2], [8.348, 5.846, 20.907], [6.929, 1.58, 15.443], [1.839, 3.363, 18.156], [5.831, 0.684, 16.899], [4.856, 2.02, 13.413], [10.064, 8.857, 16.804], [9.107, 2.492, 15.474], [5.71, 10.074, 15.042], [4.089, 5.626, 15.239], [0.649, 9.071, 14.034], [9.088, 0.841, 14.418], [9.464, 8.026, 14.258], [2.696, 4.033, 14.382], [7.361, 10.581, 14.11], [6.422, 9.054, 8.241], [6.411, 3.27, 14.364], [5.006, 4.015, 15.279], [6.334, 1.802, 18.263], [3.743, 6.376, 13.423], [8.68, 5.481, 15.479], [4.15, 1.781, 16.771], [1.507, 6.477, 18.315]]}, "run_times": ["melt and quench of 2 cells with the learned potential PET-MAD, 64 runs (164 atoms): 2,127 to 5,883 s each on 4 vCPUs (AMD EPYC, Intel Xeon).", "r²SCAN relaxation, 125 runs (164 atoms): 100 to 627 s each on 16 vCPUs (AMD EPYC, Intel Xeon).", "HSE06 single point, 4 runs (164 atoms): 667 to 823 s each on 16 vCPUs (AMD EPYC, Intel Xeon)."]}